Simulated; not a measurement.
{"formula": "Cs2LiSmBr6", "space_group": "Fm-3m", "property": "relaxed structure and formation energy", "method": {"name": "r²SCAN+rVV10", "program": "our DFT code"}, "notes": ["A learned potential took the relaxation's first steps, and DFT finished it. No distortion of lower symmetry was looked for, except any that an order of spins or orbitals brings, so the crystal may be unstable against one.", "The hull is built from a list of measured and predicted phases of these elements, in the same method. Most of those were relaxed by a learned potential and then loosely by DFT, which in a few left the potential's cell as it was.", "The formation energy is relative to bcc Cs, bcc Li, rhombohedral Sm and solid Br₂.", "Our list of phases has no other structure of this formula, so none was compared.", "Sm is calculated as trivalent, with its 4f electrons held in the core, so their moment and levels are left out. Its PAW file is pslibrary's, regenerated with an added f projector that was set by agreement with VASP.", "Holding 4f in the core leaves false steps in formation energy from one lanthanide to the next. The energy above the hull mostly cancels these steps. A frozen 4f shell overstates the lanthanides' contraction. In our r²SCAN tests against measured cells, insulators' volumes were typically 2% too large with Pr or Nd and 1 to 2% too small with Dy to Tm, against 0.5% too large with Y, La or Lu. Sm's empty 4f level may really lie below the conduction band, and narrow the gap.", "The gap in r²SCAN+rVV10 is usually too narrow, unless a real 4f level lies inside it."], "structure": {"cell": {"a": 11.049}, "sites": [["Cs", "8c", 0.25, 0.25, 0.25], ["Li", "4a", 0, 0, 0], ["Sm", "4b", 0.5, 0.5, 0.5], ["Br", "24e", 0.2445, 0, 0]], "relaxed_in": "r²SCAN+rVV10", "before_relaxation": {"source": "a calculated one from the Open Quantum Materials Database", "space_group": "Fm-3m", "cell": {"a": 11.275}, "sites": [["Cs", "8c", 0.25, 0.25, 0.25], ["Li", "4a", 0, 0, 0], ["Sm", "4b", 0.5, 0.5, 0.5], ["Br", "24e", 0.2471, 0, 0]]}}, "values": {"formation_energy_eV_per_atom": -2.088, "energy_above_hull_meV_per_atom": 0, "band_gap_eV": 4.47, "gap_is_direct": true, "least_direct_gap_eV": 4.47, "density_g_per_cm3": 4.44, "volume_Å3_per_atom": 33.72, "magnetic_order_without_4f_moments": "none", "dimensions_of_bonding": 3, "is_polar": false, "nearest_neighbours_Å": {"Li–Br": 2.7, "Sm–Br": 2.82, "Cs–Br": 3.91}, "neighbours": {"Cs": "12 Br at 3.91 Å [CsBr₁₂ cuboctahedron]", "Li": "6 Br at 2.70 Å [LiBr₆ octahedron]", "Sm": "6 Br at 2.82 Å [SmBr₆ octahedron]", "Br": "1 Li at 2.70 Å, 1 Sm at 2.82 Å and 4 Cs at 3.91 Å"}, "lowest_mixture_of_other_formulas": [{"formula": "Cs2SmBr5", "space_group": "Pnma", "share_of_atoms": 0.8, "formation_energy_eV_per_atom": -2.16, "structure_is_by_analogy": true}, {"formula": "LiBr", "space_group": "Fm-3m", "share_of_atoms": 0.2, "formation_energy_eV_per_atom": -1.736, "structure_is_from": "the Materials Project"}], "energy_above_that_mixture_meV_per_atom": -13}, "notes_on_the_results": {"notes": ["Through its 6 Br, Li shares corners with 6 Sm. Through its 6 Br, Sm shares corners with 6 Li. That count leaves out Cs.", "The relaxed crystal is itself among the listed phases, one built by analogy with a form of Cs₂LiNdBr₆.", "No moments survive from a start with parallel spins.", "The band gap is direct, at Γ."], "on_the_method": {"known_error": "On compounds with a large volume per atom in our tests, it missed measured formation enthalpies by 0.06 eV per atom and volumes by 1.7% on average. Its competing phases and elements may have used any of our builds. Put on one zero, their energies agreed within 0.13 meV per atom in nine of ten, but about one magnetic run in fifty ended in another state."}}, "run_times": {"relaxation_and_ground_state": ["The learned potential PET-OMat, first guess at the structure, which DFT may not use (10 atoms): 10 s on 4 vCPUs (AMD EPYC).", "Our DFT code, r²SCAN+rVV10 single point, 2 runs (10 atoms): 9 s (3×3×3 k-mesh, spin-polarised) and 9 s (5×5×5 k-mesh) on 4 vCPUs (Intel Xeon).", "Our DFT code, r²SCAN+rVV10 relaxation (10 atoms, 3×3×3 k-mesh, 6 steps): 26 s on 4 vCPUs (Intel Xeon).", "Our DFT code, r²SCAN+rVV10 single point with band energies, 2 runs (10 atoms, 3×3×3 k-mesh): 9 s (bands at 20 k-points) and 10 s (bands at 2 k-points) on 4 vCPUs (Intel Xeon).", "Together these used 4.9 vCPU-minutes."]}}